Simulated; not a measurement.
{"formula": "RbPbMn2I8", "space_group": "P-3", "property": "orbital make-up of the electronic states", "method": {"name": "r²SCAN+U+rVV10 (U = 1.7 eV on Mn), with Löwdin's projections of the states", "program": "our DFT code", "known_error": "In our tests on eleven compounds of Cr to Ni, VASP's U, which acts on other orbitals than our DFT code's, gave the d states 1 to 9 points more of the valence edge, in one made the lowest empty state another band's, and moved the d states' centre up by up to 0.4 eV and the anion's p down by up to 0.6 in the five where those were compared, while another choice of orbitals often changes a share by 10 to 60% of itself."}, "notes": ["Our DFT code projects the states on free atoms' orbitals, made orthogonal by Löwdin's method, and our own script averages over energy, so counts and shares are approximate.", "A shell's centre is the mean energy of the middle 80% of its filled states, over all its element's atoms, and its marks are the means around their 10% and 90% points. Its count includes its share of the bonds, so a formally empty shell has one too.", "Energies are from the Fermi level, and states are counted down to −12 eV, or −17 for Rb 4p, Pb 6s, Pb 6p and I 5p. A shell may have gaps between its marks, so its centre is a mean and needn't be a level. Weight in a distant band can pull a mark far out, and the centre too.", "The U lowers the filled states of the shell that it acts on and raises the empty ones, so these figures depend on its size.", "Densities of states are of both spins, and are converged to about 5%, except beside narrow peaks and in dips. Those at the Fermi level are averaged over about 0.1 eV, so beside a steep edge they take in its tail.", "The empty d shell of Rb isn't projected on, though those of Ca, Sr and Ba are. So the other atoms' figures take in part of that weight, and can read up to about a fifth higher than they would beside one of those three.", "The rest of the states lies in shells that aren't named, such as most elements' outer s, or in no orbital, as between the atoms. Most metals' empty p shells aren't projected on, so their neighbours' counts and shares take in part of that weight.", "These states are calculated without spin–orbit coupling, which would split I 5p, Pb 6p and Rb 4p.", "The remaining notes are on the crystal's structure and ground state.", "r²SCAN+U+rVV10 can choose the wrong magnetic order, or give one to a crystal that really has none."], "caution": "The crystal's structure or ground state is in some doubt; see the notes after the results.", "values": {"filled_shells": {"Rb 4p": {"electrons_per_atom": 6.0, "centre_eV": -10.49, "lower_mark_eV": -10.5, "upper_mark_eV": -10.5}, "Pb 6s": {"electrons_per_atom": 1.9, "centre_eV": -7.18, "lower_mark_eV": -9.4, "upper_mark_eV": -1.8}, "Pb 6p": {"electrons_per_atom": 1.7, "centre_eV": null, "lower_mark_eV": null, "upper_mark_eV": -1.4}, "Mn 3d": {"electrons_per_atom": 5.3, "centre_eV": -3.74, "lower_mark_eV": -4.1, "upper_mark_eV": -1.5}, "I 5p": {"electrons_per_atom": 5.4, "centre_eV": -1.55, "lower_mark_eV": -3.3, "upper_mark_eV": -0.4}}, "states_at_the_fermi_level_per_eV_per_atom": 0.47, "mean_states_per_eV_per_atom_in_ranges_from_the_fermi_level": {"−1.5 to 0 eV": 1.34, "−0.3 to 0 eV": 0.8, "0 to 0.3 eV": 0.27, "0 to 1.5 eV": 0.056}, "shares_at_the_fermi_level_percent": {"I 5p": 90, "Mn 3d": 5, "Pb 6s": 4, "the rest": 1}, "states_at_the_fermi_level_per_eV_per_atom_of_its_element": {"Pb 6s": 0.22, "Pb 6p": 0.022, "Mn 3d": 0.14, "I 5p": 0.63}}, "structure": {"cell": {"a": 7.427, "c": 10.471}, "sites": [["Rb", "1a", 0, 0, 0], ["Pb", "1b", 0, 0, 0.5], ["Mn", "2d", "1/3", "2/3", 0.2482], ["I", "2d", "1/3", "2/3", -0.0061], ["I", "6g", 0.0238, 0.3466, 0.6827]], "relaxed_in": "r²SCAN+U+rVV10 (U = 1.7 eV on Mn)", "starting_structure": "a calculated one from the Alexandria database"}, "ground_state": {"method": "r²SCAN+U+rVV10", "program": "our DFT code", "energy_above_hull_meV_per_atom": 106, "magnetic_order": "ferromagnetic"}, "notes_on_the_results": {"notes": ["Part of Pb 6p lies far down, among the s bands, which pull its lower mark down to −12.0 eV, and can pull its centre too, which comes out at −3.81 eV, so neither is given as a value.", "Within 1.5 eV of the Fermi level the density of states, per eV and atom and averaged over about 0.1 eV, is highest (1.92) at −0.80 eV. It stays above half of that from −2.38 to −0.23 eV, which reaches beyond those 1.5 eV. Within 1.5 eV of the Fermi level it is lowest (0.000) at the upper end of that range.", "The remaining notes are on the crystal's structure and ground state.", "The electrons with a U may settle in several states, and this is the lowest that a search found in this cell.", "The crystal comes out as a metal with its U, which suits insulators: a U favours moments, and an order of charges or orbitals that would open a gap can be missed."]}, "run_times": {"this_property": ["Our DFT code, r²SCAN+U+rVV10 single point with density of states (12 atoms, 144 k-points, 700-point k-mesh for the density of states, spin-polarised): 2.2 min on 16 vCPUs (Intel Xeon)."]}}